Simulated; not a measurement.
{"formula": "Tl2FeBr2F2", "space_group": "C2/m", "property": "relaxed structure and formation energy", "method": {"name": "r²SCAN+U+rVV10 (U = 2.5 eV on Fe)", "program": "our DFT code", "known_error": "On oxides and halides with a U in our tests, it missed measured formation enthalpies by 0.03 eV per atom and volumes by 2% on average. Its competing phases and elements may have used any of our builds. Put on one zero, their energies agreed within 0.13 meV per atom in nine of ten, but about one magnetic run in fifty ended in another state."}, "notes": ["A learned potential took the relaxation's first steps, and DFT finished it. No distortion of lower symmetry was looked for, except any that an order of spins or orbitals brings, so the crystal may be unstable against one.", "The values with spin–orbit coupling rest on a further run, with no atom moved and the spins started along c. All the others leave it out. In our tests on six compounds, our DFT code and VASP differed by 0.01 eV per atom on average in the coupling's effect on the formation energy.", "The hull is built from a list of measured and predicted phases of these elements, in the same method. Most of those were relaxed by a learned potential and then loosely by DFT, which in a few left the potential's cell as it was.", "The energies of the metals with a U, and of O₂, F₂ and Cl₂, each have a shift that is fitted to measured formation enthalpies.", "In our tests on fluorides of Cr and Co, the method favoured the metal's higher valence by about 0.2 eV per metal atom, which bears on the energy above the hull.", "The formation energy is relative to hcp Tl, Fe's fitted energy, solid Br₂ and F₂'s fitted energy.", "Our list of phases has no other structure of this formula, so none was compared.", "Its gap is called direct or indirect in the zone of the magnetic cell, which is twice as large as the crystal's primitive cell and folds its bands.", "In our tests on five chlorides and bromides, the gap in r²SCAN with a U was up to 1.5 eV too narrow. We have tested no fluoride, whose gap may be several eV too narrow.", "With spin–orbit coupling a gap in r²SCAN+U+rVV10 is usually too narrow, so it needn't be nearer the real one than the gap without.", "r²SCAN+U+rVV10 can choose the wrong magnetic order, or give one to a crystal that really has none."], "caution": "Some of these results are doubtful; see the notes after them.", "structure": {"cell": {"a": 12.424, "b": 3.973, "c": 7.809, "beta": 122.18}, "sites": [["Tl", "4i", 0.173, 0, 0.7159], ["Fe", "2a", 0, 0, 0], ["Br", "4i", 0.4419, 0, 0.7249], ["F", "4i", 0.1741, 0, 0.0638]], "relaxed_in": "r²SCAN+U+rVV10 (U = 2.5 eV on Fe)", "before_relaxation": {"source": "a calculated one from the Alexandria database", "space_group": "C2/m", "cell": {"a": 12.813, "b": 4.08, "c": 7.907, "beta": 120.58}, "sites": [["Tl", "4i", 0.1813, 0, 0.7213], ["Fe", "2a", 0, 0, 0], ["Br", "4i", 0.4482, 0, 0.729], ["F", "4i", 0.1712, 0, 0.0646]]}}, "values": {"formation_energy_eV_per_atom": -1.587, "energy_above_hull_meV_per_atom": 45, "band_gap_eV": 3.08, "gap_is_direct": false, "least_direct_gap_eV": 3.3, "density_g_per_cm3": 6.74, "volume_Å3_per_atom": 23.31, "magnetic_order": "antiferromagnetic", "kind_of_order_is_decided_in_this_method": true, "net_moment_μB_per_formula_unit": 0.0, "formation_energy_with_spin_orbit_eV_per_atom": -1.533, "band_gap_with_spin_orbit_eV": 2.93, "dimensions_of_bonding": 2, "is_polar": false, "nearest_neighbours_Å": {"Fe–F": 1.94, "Tl–F": 2.65, "Fe–Br": 2.73}, "neighbours": {"Tl": "3 F (2 at 2.65 and 1 at 2.71 Å) and 5 Br (1 at 3.30, 2 at 3.52 and 2 at 3.55 Å)", "Fe": "2 F at 1.94 Å (180° apart) and 4 Br at 2.73 Å [FeF₂Br₄ octahedron, angles 86 to 94°]", "Br": "2 Fe at 2.73 Å (94° apart) and 5 Tl (1 at 3.30, 2 at 3.52 and 2 at 3.55 Å)", "F": "1 Fe at 1.94 Å and 3 Tl (2 at 2.65 and 1 at 2.71 Å)"}, "shortest_distances_of_other_pairs_Å": {"Tl–Tl": 3.8, "Tl–Fe": 3.82, "Fe–Fe": 3.97}, "lowest_mixture_of_other_formulas": [{"formula": "TlBr", "space_group": "Pm-3m", "share_of_atoms": 0.571, "formation_energy_eV_per_atom": -0.954, "structure_is_from": "the Materials Project"}, {"formula": "FeF2", "space_group": "P4_2/mnm", "share_of_atoms": 0.429, "formation_energy_eV_per_atom": -2.537, "structure_is_from": "the Materials Project"}], "energy_above_that_mixture_meV_per_atom": 45}, "notes_on_the_results": {"notes": ["Through its 5 Br and 3 F, Tl shares faces with 3 Tl and 1 Fe, edges with 6 Tl and 3 Fe, and corners with 4 Tl and 4 Fe. Through its 4 Br and 2 F, Fe shares faces with 2 Tl, edges with 6 Tl and 2 Fe, and corners with 8 Tl.", "The strongest bonds, judged by their lengths, form layers, and the shortest contact between those is Tl–Br at 3.55 Å.", "Occupations of the d shells' natural orbitals, out of 1 for each spin, with U = 2.5 eV on Fe: Fe, majority 1.00 × 4, 0.98 and minority 0.99, 0.13, 0.07, 0.04 × 2.", "The electrons with a U may settle in several states, and this is the lowest that a search found in this cell."]}, "run_times": {"relaxation_and_ground_state": ["The learned potential PET-OMat, first guess at the structure, which DFT may not use (7 atoms): 12 s on 4 vCPUs (AMD EPYC).", "Our DFT code, r²SCAN+U+rVV10 single point, 14 runs: from 7 s (7 atoms, 60 k-points, light settings) to 30 s (14 atoms, 25 k-points, spin-polarised, light settings) on 4 vCPUs (Intel Xeon), summing to 4.3 min.", "Our DFT code, r²SCAN+U+rVV10 single point, 2 runs (spin-polarised, light settings): 13 s (14 atoms, 36 k-points) and 27 s (28 atoms, 32 k-points) on 16 vCPUs (Intel Xeon).", "Our DFT code, r²SCAN+U+rVV10 search for the lowest filling of the orbitals, 2 runs (spin-polarised, light settings): 25 s (7 atoms, 24 k-points) and 39 s (14 atoms, 12 k-points) on 4 vCPUs (Intel Xeon).", "Our DFT code, r²SCAN+U+rVV10 relaxation, 4 runs (spin-polarised): from 20 s (7 atoms, 54 k-points, 8 steps) to 27 s (14 atoms, 120 k-points, 2 steps) on 16 vCPUs (Intel Xeon), summing to 89 s.", "Our DFT code, r²SCAN+U+rVV10 single point with band energies, 3 runs (14 atoms, spin-polarised): from 10 s (25 k-points, bands at 13 k-points) to 40 s (120 k-points, bands at 54 k-points) on 16 vCPUs (Intel Xeon), summing to 73 s.", "Our DFT code, r²SCAN+U+rVV10+SOC single point with band energies, 2 runs (14 atoms, 25 k-points): 12 s (with a search for the band edges over many further k-points) and 38 s (bands at 13 k-points) on 16 vCPUs.", "Together these used 90 vCPU-minutes."]}}